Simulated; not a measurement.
{"fragment": "N", "formula": "N", "covered_by": "CH3*, 6 in the cell, or 5.9 a nm²", "face": "Ru(0001)", "about": "Part of a network of reactions for the thermal atomic layer deposition of Ru on itself. The slab was cut from the crystal at rev-vdW-DF2's lattice (a = 2.711, c = 4.276 Å), and is 6.4 Å thick, with its lowest 50% of atoms held. In rev-vdW-DF2's tests of this slab with Cl, CO and an adatom, a finer k-mesh than the energies' moved an energy of adsorption by up to 0.01 eV (0.5%), a wider cell (where the site was the same) by 0.01 eV (0.6%), and more held layers by 0.07 eV (3.3%), where the percentages are of those energies' mean size.", "method": "Plane-wave PAW DFT in our DFT code. rev-vdW-DF2 made the structures and vibrations, from starts that learned potentials proposed, and r²SCAN+rVV10, optB88-vdW and RPBE are single points on those structures. optB88-vdW is close kin to rev-vdW-DF2, so their agreement shows little. RPBE has no dispersion, so it binds large fragments too weakly, to the slab and to each other. A star marks what is adsorbed. Energies are electronic, with no zero-point energy unless they say so. PET-MAD ran with D3 dispersion. The slab is Ru64, with its lowest 32 atoms held, in a cell of 1.02 nm² by 22.5 Å, with a dipole correction. Its k-mesh is 2×2 shifted for structures and 3×3 shifted for energies, which are extrapolated from a Gaussian smearing of 0.2 eV. Each energy had a search for lower electronic states. rev-vdW-DF2's also tested for a magnet, and the other methods have spin only where it found one. In a bond or a structure the slab's atoms are marked (s) and the layer's (l), and z is from the slab's highest atom under the layer alone. Atoms count as bonded within 1.22 times the sum of their covalent radii plus 0.1 Å, and hollows of different stacking aren't told apart. Wavenumbers are with the slab held still, so by the reduced mass the stretch of a bond to one of its atoms is too low, by up to about half where that atom is much the lighter. The layer is held still too, so the stretch of a heavy atom's bond to one of its light atoms can be several times too low. The layer's copies are spectators, and whatever the equation names is added to them. Every structure has that same count, which stay whole on the slab but are arranged anew, and its energy is taken against the layer alone, as its own search arranged it, which needn't be the lowest way. What is added can squeeze the spectators into the rest of a small cell, which can cost more than on a wide face at this coverage. Only a metal atom that is added, bare or in a complex, may bond to spectators, and not if one of its ligands is their like. Any other bond to one counts as another species, and so as another step. Whether such a layer would form, or last at a process's temperature, isn't tested here.", "the_layer_alone_in_rev-vdW-DF2": {"copies_by_their_bonds": {"C to 3 Ru": 4, "C to 2 Ru": 2}}, "known_errors": ["Against 9 binding energies of H, O and small molecules on Ru, Rh and Ir, derived from measurements, the mean absolute error was 0.33 eV (29% of the mean size) in rev-vdW-DF2, 0.49 (43%) in r²SCAN+rVV10, 0.33 (29%) in optB88-vdW and 0.29 (25%) in RPBE. In rev-vdW-DF2, all of them were too strong. RPBE's error is mostly that of NH₃ and two alkanes, which it binds too weakly or not at all. In rev-vdW-DF2, 7 differences between them of over 0.2 eV (0.61 on average) were 25% off, and 100% had the right sign. So rev-vdW-DF2 missed our pass mark (0.2 eV and 25%, with differences under 50% off and 85% right in sign). Trends between faces are barely tested. No measured case had a halogen, a precursor or a large ligand, or was on Mo or a compound.", "That check is of clean faces. Among spectators only two values were checked, water's binding among O on Ru and CO's barrier to burning among O on Rh (with 0.44 of a layer, against the measured 0.5), and the mean absolute error was 0.18 eV (20% of the mean size) in rev-vdW-DF2, 0.33 (37%) in r²SCAN+rVV10, 0.18 (21%) in optB88-vdW and 0.27 (30%) in RPBE. These are too few for a pass.", "A lower arrangement may exist. A fragment that is no step's reactant has seldom had such a start.", "Of 161 random states and tops on covered faces, a search twice as long from another seed found one lower by over 0.1 eV for 29 (18%), by 1.12 eV at most, and only a higher one for 25. It found one for 1 of the 2 that had none.", "In 14 random cases with no spin in the narrower cells, VASP's r²SCAN+rVV10 gave the saddles' heights over their two ends within 0.008 eV of this program's on average (1.0% of their mean size), and 0.04 eV at worst."], "search": "The learned potential PET-MAD relaxed 72 starts, and then 32 changes to the lowest. Some were set aside, as a spectator broke up (14 starts). Another learned potential relaxed the lowest again. DFT relaxed 4 of the proposed structures.", "reaction": "NH3(g) → N* + 1.5 H2(g)", "its_energy_eV": {"covered": {"rev-vdW-DF2": -0.17, "r²SCAN+rVV10": -0.08, "optB88-vdW": -0.3, "RPBE": 0.15, "range": "0.45 eV, 257% of their mean size (0.22 eV without RPBE)", "signs": "differ, but only by RPBE's"}, "clean": {"rev-vdW-DF2": -0.37, "r²SCAN+rVV10": -0.38, "optB88-vdW": -0.38, "RPBE": 0.05}}, "rise_from_the_clean_face_eV": {"rev-vdW-DF2": 0.2, "r²SCAN+rVV10": 0.3, "optB88-vdW": 0.08, "RPBE": 0.09, "range": "0.22 eV, 131% of their mean size (0.22 eV without RPBE)", "signs": "agree"}, "in_rev-vdW-DF2": {"bonded": "N to 3 Ru", "bonded_on_the_clean_face": "N to 3 Ru", "bonds_to_the_slab_Å": {"N1–Ru(s)": [1.9, 1.91, 1.96]}, "bader_charge_e": -0.89, "work_function_eV": {"the_layer_alone": 3.84, "with_it": 4.18}, "wavenumbers_cm-1": "461 493 554", "to_the_nearest_spectators_Å": ["N1–H(l) 2.72", "N1–H(l) 2.73", "N1–H(l) 3.44"], "structure_Å": "N1 0.00 0.00 1.02; Ru(s) -1.42 -0.77 0.01; Ru(s) 0.00 1.70 0.04; Ru(s) 1.42 -0.76 0.01; H(l) 0.00 2.37 2.36; H(l) -2.07 0.95 2.52; H(l) -2.31 -2.04 2.53"}, "run_times": ["a search for a fragment's layers with the learned potential PET-MAD (120 atoms): 2,572 s on 16 vCPUs (AMD EPYC).", "anneals by molecular dynamics, and relaxations with a learned potential, and not DFT (88 atoms): 100 s on one shared H100.", "relaxations with a learned potential, and not DFT, 2 runs (88 to 89 atoms): 2 s each on one shared H100.", "rev-vdW-DF2 relaxation of a slab in our DFT code, 8 runs (88 to 89 atoms): 51 to 169 s each on 16 vCPUs (AMD EPYC, Intel Xeon).", "rev-vdW-DF2 single point on a slab in our DFT code, with a search for lower electronic states, 3 runs (88 to 89 atoms): 33 to 382 s each on 16 vCPUs (AMD EPYC, Intel Xeon).", "a search for a fragment's poses with the learned potential PET-MAD (65 atoms): 30 s on 16 vCPUs (AMD EPYC).", "a search for a fragment's poses among spectators with the learned potential PET-MAD (89 atoms): 334 s on 16 vCPUs (Intel Xeon).", "r²SCAN+rVV10 single point on a slab in our DFT code, with a search for lower electronic states, 2 runs (88 to 89 atoms): 124 to 128 s each on 16 vCPUs (AMD EPYC).", "optB88-vdW single point on a slab in our DFT code, with a search for lower electronic states, 2 runs (88 to 89 atoms): 43 to 49 s each on 16 vCPUs (AMD EPYC).", "RPBE single point on a slab in our DFT code, with a search for lower electronic states, 2 runs (88 to 89 atoms): 39 to 45 s each on 16 vCPUs (AMD EPYC).", "rev-vdW-DF2 force constants of an adsorbate by finite differences in our DFT code (89 atoms): 104 s on 16 vCPUs (AMD EPYC)."]}